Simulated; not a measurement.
{"formula": "VCr2", "space_group": "I4/mmm", "property": "orbital make-up of the electronic states", "method": {"name": "r²SCAN, with Löwdin's projections of the states", "program": "our DFT code", "known_error": "In our tests on 61 crystals, our DFT code and VASP agreed within 0.05 eV on a centre and 1 point on a share nine times in ten, but another choice of orbitals often changes a share by 10 to 60% of itself, and typically moves a centre by 0.1 eV, or by 0.3 for an early metal's d and 0.7 for a metal's p."}, "notes": ["Our DFT code projects the states on free atoms' orbitals, made orthogonal by Löwdin's method, and our own script averages over energy, so counts and shares are approximate.", "A shell's centre is the mean energy of the middle 80% of its filled states, over all its element's atoms, and its marks are the means around their 10% and 90% points. Its count includes its share of the bonds, so a formally empty shell has one too.", "Energies are from the Fermi level, and states are counted down to −17 eV. A shell may have gaps between its marks, so its centre is a mean and needn't be a level. Weight in a distant band can pull a mark far out, and the centre too.", "Densities of states are of both spins, and are converged to about 5%, except beside narrow peaks and in dips. Those at the Fermi level are averaged over about 0.1 eV, so beside a steep edge they take in its tail.", "The rest of the states lies in shells that aren't named, such as most elements' outer s, or in no orbital, as between the atoms. Most metals' empty p shells aren't projected on, so their neighbours' counts and shares take in part of that weight.", "The remaining notes are on the crystal's structure and ground state.", "r²SCAN puts the magnetic metals Cr, Fe and Co too low in energy beside many of their compounds, so one that has been made can seem unstable, most of all where that element is among its competing phases.", "r²SCAN can give a metal moments that are too large, or that the real one lacks, and can choose the wrong order."], "structure": {"cell": {"a": 2.934, "c": 8.89}, "sites": [["V", "2a", 0, 0, 0], ["Cr", "4e", 0, 0, 0.3311]], "relaxed_in": "r²SCAN", "starting_structure": "a calculated one from the Open Quantum Materials Database"}, "values": {"filled_shells": {"V 3d": {"electrons_per_atom": 3.9, "centre_eV": -1.57, "lower_mark_eV": -3.2, "upper_mark_eV": -0.4}, "Cr 3d": {"electrons_per_atom": 5.1, "centre_eV": -1.83, "lower_mark_eV": -3.3, "upper_mark_eV": -0.6}}, "states_at_the_fermi_level_per_eV_per_atom": 0.65, "mean_states_per_eV_per_atom_in_ranges_from_the_fermi_level": {"−1.5 to 0 eV": 1.55, "−0.3 to 0 eV": 0.83, "0 to 0.3 eV": 0.74, "0 to 1.5 eV": 0.4}, "shares_at_the_fermi_level_percent": {"V 3d": 42, "Cr 3d": 40, "the rest": 18}, "states_at_the_fermi_level_per_eV_per_atom_of_its_element": {"V 3d": 0.82, "Cr 3d": 0.39}}, "ground_state": {"method": "r²SCAN", "program": "our DFT code", "energy_above_hull_meV_per_atom": 32, "magnetic_order": "antiferromagnetic"}, "notes_on_the_results": {"notes": ["Within 1.5 eV of the Fermi level the density of states, per eV and atom and averaged over about 0.1 eV, is highest (2.05) at −1.00 eV. It stays above half of that from −2.38 to −0.28 eV, which reaches beyond those 1.5 eV. Within 1.5 eV of the Fermi level it is lowest (0.18) at +0.95 eV."]}, "run_times": {"this_property": ["Our DFT code, r²SCAN single point with density of states (6 atoms, 576 k-points, 3,872-point k-mesh for the density of states, spin-polarised): 15 s on 16 vCPUs (AMD EPYC)."]}}